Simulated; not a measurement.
{"formula": "HfNiPtIn", "space_group": "F-43m", "property": "optical response and colour of a metal", "method": {"name": "r²SCAN", "program": "dft", "known_error": "In our tests on 21 metals, its reflectance near 633 nm missed the measured one by 4 percentage points in the median, but by 19 to 28 in copper, TiN and AuAl₂, and in an earlier test by 38 in VN."}, "notes": ["The spectrum is that of independent particles, without local fields or spin–orbit coupling. The free electrons' damping isn't calculated, but taken as 0.1 eV. The transitions between bands are smeared by 0.1 eV, and their lifetimes, which would smooth peaks and dips, are left out.", "A reflectance is a flat surface's at normal incidence, and the colour is that of its mirror reflection in daylight. They and ε are means over polarisations. The film is free-standing and has that mean ε, and the sunlight is AM1.5G. The sphere is far smaller than the wavelength, and a value for a range is a mean over photon energy. The dip is the lowest clear local minimum from 390 to 750 nm, and its place is only rough.", "The lowest plasmon is taken as the first energy at which ε₁ rises through zero with an ε₂ under 2, or under 5 if that zero is sharp. The strongest peak of energy loss can lie far higher. Over 8 eV ε₁ often grazes zero, so the plasmon can be many eV wide, and another zero could have counted. Its energy hasn't been tested against measurement."], "structure": {"cell": {"a": 6.427}, "sites": [["Hf", "4a", 0, 0, 0], ["Ni", "4c", 0.25, 0.25, 0.25], ["Pt", "4d", 0.75, 0.75, 0.75], ["In", "4b", 0.5, 0.5, 0.5]], "relaxed_in": "r²SCAN", "starting_structure": "a calculated one from the Open Quantum Materials Database"}, "values": {"unscreened_plasma_energy_of_free_electrons_eV": 4.78, "lowest_plasmon_eV": 13.96, "interband_onset_eV": null, "reflectance_percent": {"450 nm": 42, "550 nm": 40, "633 nm": 45, "650 nm": 44}, "permittivity_at_633_nm": {"ε1": 2.3, "ε2": 14}, "dip_in_reflectance": {"wavelength_nm": 520, "reflectance_percent": 38}, "interband_ε2": {"0.5 eV": 51, "0.75 eV": 53, "1 eV": 29, "1.25 eV": 16, "1.5 eV": 11, "2 eV": 14, "3 eV": 11, "5 eV": 13}, "colour_CIELAB": {"L*": 71, "a*": 6, "b*": 1, "C*": 6}, "sunlight_absorbed_by_an_opaque_piece_percent": 45, "daylight_through_a_10_nm_film_percent": 37, "absorption_of_a_small_sphere_in_water_um2_per_um3": {"400 to 700 nm": 17, "700 to 1350 nm": 8.5}, "mean_interband_ε2_from_800_to_2500_nm": 31}, "ground_state": {"method": "r²SCAN", "program": "dft", "energy_above_hull_meV_per_atom": 80, "magnetic_order": "none"}, "notes_on_the_results": {"notes": ["The mean ε₁ first rises through zero at 1.69 eV, but with an ε₂ of 12 that is too damped to count as a plasmon. The lowest zero that is sharp, or has little loss, is the plasmon at 13.96 eV.", "Up to 8 eV, the mean ε₂ of the transitions between bands has local peaks of 14 at 2.0 eV and 18 at 4.2 eV. It is already over 1 at 0.3 eV, the lowest energy that is looked at, so no onset is given. A clear window, in which it stays under 1 just above the plasmon, is looked for only where the plasmon lies under 5 eV.", "Between 0.5 and 5 eV, a small sphere of it in water absorbs with its most prominent peak at 3.24 eV, where its cross-section for each volume is 22 μm² per μm³ and ε is 3.9 + 10i. By 5 eV that cross-section has risen further, to 41. The sphere's plasmon needs ε₁ near −3.5 and a small ε₂."]}, "run_times": {"this_property": ["r²SCAN single point with independent-particle optics (4 atoms, 1,024 k-points, 75 bands, k·p interpolation between the k-points): 34 s on 4 vCPUs (AMD EPYC)."]}}